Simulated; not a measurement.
{"formula": "CaPdAg2", "space_group": "Cmcm", "property": "orbital make-up of the electronic states", "method": {"name": "r²SCAN, with Löwdin's projections of the states", "program": "our DFT code", "known_error": "In our tests on 61 crystals, our DFT code and VASP agreed within 0.05 eV on a centre and 1 point on a share nine times in ten, but another choice of orbitals often changes a share by 10 to 60% of itself, and typically moves a centre by 0.1 eV, or by 0.3 for an early metal's d and 0.7 for a metal's p."}, "notes": ["Our DFT code projects the states on free atoms' orbitals, made orthogonal by Löwdin's method, and our own script averages over energy, so counts and shares are approximate.", "A shell's centre is the mean energy of the middle 80% of its filled states, over all its element's atoms, and its marks are the means around their 10% and 90% points. Its count includes its share of the bonds, so a formally empty shell has one too.", "Energies are from the Fermi level, and states are counted down to −12 eV. A shell may have gaps between its marks, so its centre is a mean and needn't be a level. Weight in a distant band can pull a mark far out, and the centre too.", "Densities of states are of both spins, and are converged to about 5%, except beside narrow peaks and in dips. Those at the Fermi level are averaged over about 0.1 eV, so beside a steep edge they take in its tail.", "The empty d shell of Ca is projected on for the shares, and not for the counts.", "The d shell of Ca is wide enough to take in part of the neighbours' states, so its weight at the Fermi level can be too high."], "caution": "Some of these results are doubtful; see the notes after them.", "values": {"filled_shells": {"Pd 4d": {"electrons_per_atom": 9.7, "centre_eV": -2.54, "lower_mark_eV": -4.7, "upper_mark_eV": -1.7}, "Ag 4d": {"electrons_per_atom": 9.9, "centre_eV": -4.78, "lower_mark_eV": -5.5, "upper_mark_eV": -3.3}}, "states_at_the_fermi_level_per_eV_per_atom": 0.34, "mean_states_per_eV_per_atom_in_ranges_from_the_fermi_level": {"−1.5 to 0 eV": 0.32, "−0.3 to 0 eV": 0.29, "0 to 0.3 eV": 0.33, "0 to 1.5 eV": 0.39}, "shares_at_the_fermi_level_percent": {"Ca 3d": 24, "Pd 4d": 12, "Ag 4d": 5, "the rest": 59}, "states_at_the_fermi_level_per_eV_per_atom_of_its_element": {"Ca 3d": 0.32, "Pd 4d": 0.16, "Ag 4d": 0.036}}, "structure": {"cell": {"a": 4.41, "b": 9.87, "c": 7.521}, "sites": [["Ca", "4c", 0, 0.0731, 0.25], ["Pd", "4c", 0, 0.7821, 0.25], ["Ag", "8f", 0, 0.3635, 0.0576]], "relaxed_in": "r²SCAN", "starting_structure": "a calculated one from the Alexandria database"}, "ground_state": {"method": "r²SCAN", "program": "our DFT code", "energy_above_hull_meV_per_atom": 41, "magnetic_order": "none"}, "notes_on_the_results": {"notes": ["Within 1.5 eV of the Fermi level the density of states, per eV and atom and averaged over about 0.1 eV, is highest (0.52) at +1.45 eV. Within 1.5 eV of the Fermi level it is lowest (0.23) at −1.35 eV.", "The rest of the states lies in shells that aren't named, such as most elements' outer s, or in no orbital, as between the atoms. At the Fermi level it is so large that the named shells are a poor description. Most metals' empty p shells aren't projected on, so their neighbours' counts and shares take in part of that weight."]}, "run_times": {"this_property": ["Our DFT code, r²SCAN single point with density of states, 2 runs (8 atoms, 405 k-points, 2,304-point k-mesh for the density of states): 25 to 29 s each on 16 vCPUs (AMD EPYC).", "Of these, the runs added for the analysis of the shells (methods run: r²SCAN) used 6.7 vCPU-minutes.", "Of these, the runs added for the analysis of the Fermi level (methods run: r²SCAN) used 7.7 vCPU-minutes.", "A calculation may also rest on runs that weren't added for it."]}}